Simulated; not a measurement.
{"material": "amorphous Si₉₂Mg₈ oxide", "nominal_atomic_percent": {"Mg": 2.74, "O": 65.75, "Si": 31.51}, "how_its_cells_were_made": "The learned potential PET-MAD-S 1.6 cooled 6 melts of about 100 atoms (starting temperature 4200 to 4500 K) at 92 to 99 K/ps, with its pressure corrected to DFT's, to 45% of their starting temperature, and then to 300 K in a few ps. VASP, in r²SCAN+rVV10 without spin, then relaxed each glass's atoms and volume at 0 K. Springs kept the hot anions from pairing. So fast a quench leaves more disorder than a real glass has, and the composition may really crystallise or unmix.", "cell": "Number 6 of 6. One cell's values scatter about the glass's.", "atoms_in_the_cell": {"Mg": 2, "O": 66, "Si": 32}, "structure": {"method": "A learned potential's quench, last relaxed in r²SCAN+rVV10 by our DFT code.", "cubic_cell_side_angstrom": 11.611, "positions_angstrom": {"Mg": [[7.26, 1.87, 8.7], [2.28, 2.53, 2.87]], "O": [[1.72, 10.55, 2.83], [3.71, 11.11, 4.34], [1.0, 2.82, 1.07], [7.24, 7.04, 3.34], [2.9, 1.79, 8.31], [2.67, 9.89, 7.79], [6.91, 10.92, 2.32], [8.57, 2.8, 7.74], [8.14, 1.18, 3.68], [1.34, 4.3, 5.36], [5.77, 5.11, 4.31], [5.04, 10.1, 9.19], [11.22, 4.27, 11.0], [9.23, 8.43, 2.62], [10.48, 1.74, 11.31], [3.37, 5.98, 5.81], [0.35, 8.74, 10.04], [8.78, 11.47, 0.57], [3.51, 3.75, 4.18], [8.18, 3.72, 3.1], [4.25, 6.37, 0.22], [7.7, 7.38, 0.69], [4.42, 7.96, 7.56], [6.23, 11.56, 4.84], [8.49, 6.78, 9.78], [4.95, 10.37, 6.63], [10.52, 10.95, 10.31], [0.86, 3.45, 8.84], [8.36, 0.92, 9.86], [10.73, 4.64, 3.87], [5.36, 7.57, 5.18], [4.32, 1.28, 6.13], [0.51, 8.66, 6.86], [4.7, 6.94, 2.75], [0.76, 6.12, 9.39], [11.42, 6.32, 5.86], [0.06, 9.88, 0.84], [2.76, 7.73, 10.18], [9.69, 8.61, 11.24], [8.42, 10.24, 4.41], [2.8, 3.42, 10.64], [3.32, 1.92, 1.36], [10.19, 3.44, 1.63], [0.8, 6.88, 0.24], [10.22, 4.95, 8.69], [7.13, 1.76, 1.34], [5.51, 2.31, 8.26], [2.38, 5.93, 2.12], [1.67, 1.29, 4.09], [0.69, 8.07, 2.65], [10.0, 8.39, 5.21], [8.42, 5.47, 7.31], [4.92, 8.9, 11.43], [2.82, 8.46, 5.58], [7.24, 9.05, 10.26], [4.64, 4.44, 2.0], [3.63, 3.67, 6.81], [10.49, 3.91, 6.3], [5.88, 2.61, 3.48], [1.42, 10.69, 5.5], [9.27, 5.87, 2.1], [6.21, 11.22, 11.4], [2.77, 8.31, 1.11], [10.87, 10.17, 3.41], [10.01, 7.55, 7.74], [1.66, 1.35, 10.6]], "Si": [[5.01, 3.94, 3.5], [1.6, 7.27, 1.6], [8.27, 7.98, 10.9], [0.07, 4.67, 9.53], [0.44, 9.7, 2.4], [8.34, 7.18, 2.17], [4.27, 9.58, 7.86], [2.06, 2.49, 9.47], [9.63, 9.3, 3.93], [11.42, 4.8, 5.32], [11.12, 3.01, 0.42], [2.1, 11.39, 4.18], [4.0, 7.46, 6.05], [9.2, 6.36, 8.42], [2.35, 2.29, 0.19], [7.37, 2.34, 2.85], [3.99, 5.89, 1.74], [7.42, 11.34, 3.81], [10.97, 9.59, 11.02], [9.32, 4.07, 7.38], [1.17, 7.38, 10.34], [5.79, 6.69, 3.91], [2.95, 4.44, 5.6], [5.87, 9.87, 10.56], [7.23, 0.15, 0.95], [4.78, 11.49, 5.48], [9.6, 4.43, 2.72], [3.72, 7.87, 11.48], [10.9, 7.75, 6.38], [1.84, 9.46, 6.43], [4.19, 2.25, 7.42], [9.51, 0.51, 10.84]]}}, "density": {"method": "The volume that VASP's r²SCAN+rVV10 gave after the learned potential's quench.", "known_error": "It was 4% from the measured density (root mean square) in 45 oxide glasses and dense films.", "g_per_cm3": 2.13}, "thermal_conductivity": {"method": "Calculated by the harmonic theory of Allen and Feldman, in r²SCAN+rVV10 without spin, by our plane-wave PAW DFT code. That relaxed the cell's atoms again at its volume, to 0.003 eV/Å, and found its force constants by perturbation theory, at 500 eV and Γ. They were interpolated to 4×4×4 wavevectors, with the long-ranged forces of the Born charges. A mode's diffusivity sums its couplings to the others by the heat flux, and we gave that sum's delta function a Gaussian's standard deviation of 1.5 meV, which is four spacings of the lower half of the modes. The modes have Bose–Einstein statistics, and the structure is frozen at every temperature. Anharmonicity, the long free paths of sound waves, any electrons' heat and a film's interfaces are left out.", "known_error": "It usually reads low, and it failed its check on films. For about 55 bulk oxide glasses at room temperature, it gave a median 0.8 of the measured value, and 0.65 to 1.1 for eight in ten. About a quarter of those were measured as diffusivities, which we multiplied by our own heat capacities. For 19 oxide and nitride films the median was 0.8 too, but that range was 0.5 to 1.6, and it predicted the changes between one laboratory's films no better than assuming none. In–Zn and In–Ga–Zn oxides read 0.45 to 0.75, and no oxide of Hf or Zr could be checked. Other temperatures are nearly unchecked, and the cold values can be much lower still, as Si₃N₄'s was at 100 K.", "at_300_k_w_per_m_k": 0.858, "along_x_y_and_z_at_300_k_w_per_m_k": [0.969, 0.809, 0.796], "by_temperature_w_per_m_k": {"100 K": 0.431, "150 K": 0.596, "200 K": 0.711, "250 K": 0.795, "300 K": 0.858, "400 K": 0.943, "500 K": 0.996, "600 K": 1.03}}, "dielectric_response": {"method": "Perturbation theory in r²SCAN+rVV10 by our DFT code, on a shifted 2×2×2 mesh, with the ions' part from the harmonic modes at Γ. One soft mode can dominate that part in a cell.", "known_error": "These weren't themselves checked against measurements. In 356 oxide cells both constants were a median 2% above those of a method in VASP, whose static constant erred by about 25% against measured oxides. That one was 1.6 to 1.8 times too high for five of nine films with much La or Zr, and only 0.4 to 0.6 of the four highest measured constants, those of Nb₂O₅, SrTa₂O₆, LaLuO₃ and a bismuth borate.", "electronic_dielectric_constant": 2.1, "static_dielectric_constant": 3.76, "mean_born_charges_e": {"Mg": 1.95, "O": -1.57, "Si": 3.12}}, "run_times": ["r²SCAN+rVV10 relaxation, perturbation theory with a field and Allen–Feldman sums in our DFT code (100 atoms): 464 s on 16 vCPUs (AMD EPYC)."]}